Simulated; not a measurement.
{"formula": "Ag7Zn5Sn", "space_group": "Imm2", "property": "Mössbauer parameters", "of": {"nucleus": "119Sn"}, "method": {"name": "r²SCAN", "program": "dft", "known_error": "In our tests its isomer shifts missed 27 measured ones by 0.12 mm/s on average, and its splittings were typically a quarter off, and too large for tin(II)."}, "notes": ["The parameters are for atoms at rest. Velocities are for the γ ray of 23.87 keV. The splitting has the sign of eQVzz, for the excited level's tabulated quadrupole moment Q of −132 mb (Stone, IAEA, INDC(NDS)-0833, 2021).", "The isomer shift is against CaSnO₃ or SnO₂, from the density at the nucleus by a straight line that is fitted to the measured shifts of 27 sites. How well it ranks similar crystals hasn't been tested.", "Spin–orbit coupling is left out, which can move the gradients at and beside Sn. In our tests it moved some heavy elements' by next to nothing, and Bi's in Bi₂Se₃ by over half.", "The remaining notes are on the crystal's structure and ground state.", "r²SCAN puts grey tin, the reference for Sn, about 0.1 eV per atom too far below white tin, the metal (against the real difference in Mehl et al., arXiv:2010.07168). So a metal's formation energy can be about 0.1 eV too high for each Sn atom, as our fit to measured intermetallics also finds, with a wide scatter. That changes its energy above the hull only where elemental Sn is a competing phase."], "values": {"sites": {"Sn": {"isomer_shift_mm_per_s": 2.83, "quadrupole_splitting_mm_per_s": -0.4, "Vzz_1e21_V_per_m2": 4.61, "asymmetry": 0.52, "Vzz_axis": "along c (towards a neighbouring Ag)"}}}, "structure": {"cell": {"a": 5.193, "b": 9.085, "c": 9.335}, "sites": [["Ag", "2a", 0, 0, 0], ["Ag", "2a", 0, 0, 0.297], ["Ag", "2b", 0, 0.5, 0.3748], ["Ag", "4d", 0, 0.2976, 0.1443], ["Ag", "4d", 0, 0.3453, 0.6481], ["Zn", "2b", 0, 0.5, 0.9113], ["Zn", "8e", 0.2503, 0.2536, 0.8971], ["Sn", "2a", 0, 0, 0.6363]], "relaxed_in": "r²SCAN", "starting_structure": "a calculated one from the Alexandria database"}, "ground_state": {"method": "r²SCAN", "program": "dft", "energy_above_hull_meV_per_atom": 46, "magnetic_order": "none"}, "notes_on_the_results": {"notes": ["At Sn, a coarser mesh of k-points changes the quadrupole splitting by 0.05 mm/s.", "By Löwdin's projections, Sn's valence shell holds 1.86 s and 3.30 p electrons, of which the p orbital along the axis of Vzz holds 1.08 electrons, and the two across it 1.11 each on average. These counts move charge from anions to cations, so they compare only between sites with like neighbours, and to about 0.03 electron. In our tests an imbalance of under 0.2 electron followed the gradient poorly. In a few test crystals an s electron was worth about +3.6 mm/s of shift, and a p electron −0.4."]}, "run_times": {"this_property": ["r²SCAN single point with electric field gradients, 2 runs (13 atoms): 30 s (500 k-points) and 55 s (864 k-points) on 16 vCPUs (Intel Xeon).", "r²SCAN single point (13 atoms, 500 k-points): 46 s on 16 vCPUs (Intel Xeon).", "Together these used 35 vCPU-minutes."]}}